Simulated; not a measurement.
{"formula": "CaSb2", "space_group": "P2_1/m", "property": "orbital make-up of the electronic states", "method": {"name": "r²SCAN+rVV10, with Löwdin's projections of the states", "program": "our DFT code", "known_error": "In our tests on 61 crystals, our DFT code and VASP agreed within 0.05 eV on a centre and 1 point on a share nine times in ten, but another choice of orbitals often changes a share by 10 to 60% of itself, and typically moves a centre by 0.1 eV, or by 0.3 for an early metal's d and 0.7 for a metal's p."}, "notes": ["Our DFT code projects the states on free atoms' orbitals, made orthogonal by Löwdin's method, and our own script averages over energy, so counts and shares are approximate.", "A shell's centre is the mean energy of the middle 80% of its filled states, over all its element's atoms, and its marks are the means around their 10% and 90% points. Its count includes its share of the bonds, so a formally empty shell has one too.", "Energies are from the Fermi level, and states are counted down to −17 eV. A shell may have gaps between its marks, so its centre is a mean and needn't be a level. Weight in a distant band can pull a mark far out, and the centre too.", "Densities of states are of both spins, and are converged to about 5%, except beside narrow peaks and in dips. Those at the Fermi level are averaged over about 0.1 eV, so beside a steep edge they take in its tail.", "The rest of the states lies in shells that aren't named, such as most elements' outer s, or in no orbital, as between the atoms. Most metals' empty p shells aren't projected on, so their neighbours' counts and shares take in part of that weight.", "The empty d shell of Ca is projected on for the shares, and not for the counts.", "The d shell of Ca is wide enough to take in part of the neighbours' states, so its weight at the Fermi level can be too high.", "These states are calculated without spin–orbit coupling, which would split Sb 5p."], "values": {"filled_shells": {"Sb 5s": {"electrons_per_atom": 1.8, "centre_eV": -9.49, "lower_mark_eV": -11.6, "upper_mark_eV": -5.1}, "Sb 5p": {"electrons_per_atom": 3.8, "centre_eV": -2.96, "lower_mark_eV": -6.3, "upper_mark_eV": -1.1}}, "states_at_the_fermi_level_per_eV_per_atom": 0.2, "mean_states_per_eV_per_atom_in_ranges_from_the_fermi_level": {"−1.5 to 0 eV": 0.35, "−0.3 to 0 eV": 0.16, "0 to 0.3 eV": 0.19, "0 to 1.5 eV": 0.5}, "shares_at_the_fermi_level_percent": {"Sb 5p": 69, "Ca 3d": 18, "Sb 5s": 8, "the rest": 5}, "states_at_the_fermi_level_per_eV_per_atom_of_its_element": {"Ca 3d": 0.11, "Sb 5s": 0.024, "Sb 5p": 0.21}}, "structure": {"cell": {"a": 4.724, "b": 4.187, "c": 9.069, "beta": 106.37}, "sites": [["Ca", "2e", 0.0635, 0.25, 0.2148], ["Sb", "2e", 0.4825, 0.25, 0.8843], ["Sb", "2e", 0.7038, 0.25, 0.4824]], "relaxed_in": "r²SCAN+rVV10", "starting_structure": "a calculated one from the Materials Project"}, "ground_state": {"method": "r²SCAN+rVV10", "program": "our DFT code", "energy_above_hull_meV_per_atom": 0, "magnetic_order": "none"}, "notes_on_the_results": {"notes": ["Within 1.5 eV of the Fermi level the density of states, per eV and atom and averaged over about 0.1 eV, is highest (0.75) at +0.85 eV. Within 1.5 eV of the Fermi level it is lowest (0.16) at −0.15 eV."]}, "run_times": {"this_property": ["Our DFT code, r²SCAN+rVV10 single point with density of states, 2 runs (6 atoms, 288 k-points, 1,792-point k-mesh for the density of states): 18 to 20 s each on 16 vCPUs (AMD EPYC).", "Of these, the runs added for the analysis of the shells (methods run: r²SCAN+rVV10) used 5.3 vCPU-minutes.", "Of these, the runs added for the analysis of the Fermi level (methods run: r²SCAN+rVV10) used 4.8 vCPU-minutes.", "A calculation may also rest on runs that weren't added for it."]}}